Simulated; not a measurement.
{"material": "amorphous SiO₂/largely crystalline HfO₂ with an oxide layer of 75% Zr and 25% Pm", "family": "dipole layers between amorphous silica and largely crystalline hafnia", "design": {"dopant": "Zr", "codopant": "Pm", "share": 25}, "added_cations_1e14_per_cm2": {"Pm": 1.81, "Zr": 5.44}, "method": "Learned potentials made this structure. NEP89 quenched the two films, and PET-MAD relaxed them, and then, with every mass set to 25 u, melted the middle of the stack at 5000 K, held it at 3200 K for 4.5 ps, cooled it to 1400 K in 9 ps and then to 100 K, and relaxed it. r²SCAN in our DFT code at 500 eV (PAW, Γ point, dipole correction) then relaxed it for up to 12 steps, towards 0.12 eV/Å. Atoms tagged 0 stayed where the potentials put them, and those tagged 2 moved as one body. The undoped stacks' and crystalline oxides' values were calculated beforehand in our DFT code, with the same PAW files. A threshold shift is the vacuum step of a blank, which is the same stack with a layer of HfO₂, less this stack's. The learned potential is poor for open 4f shells, so it melted La in place of Pm, and only the DFT relaxation tells the two apart. There Pm is trivalent, with its 4f electrons held in the core, so their levels are left out of the gap.", "check_against_measurements": "This method missed its check: for six elements, differences between mean shifts were 0.32 V off, where 0.25 was allowed and predicting no change gives 0.44. That supports a large change's direction, and not its size. The other quantities are unchecked. No measured shift was compared for Pm. No measured shift was compared for Zr.", "limits": "There is no silicon channel, gate metal or fixed charge, and the layer was put at the interface by hand. The potentials have no explicit long-range electrostatics. PET-MAD's energies favour large dipoles more than r²SCAN's do, so it probably exaggerates differences between layers. The slab's free faces can set its gap. The melt's height is fixed by an assumed volume for each oxide, which the added thickness mostly repeats.", "note": "This is one small glass. Its step scatters from glass to glass by 0.6 to 1.2 V, depending on the layer, so only the mean of many is a prediction. A state's shares are as our DFT code divides it among the atoms, and another division would give other shares.", "caution": "Some of these results are doubtful; see the notes after them.", "zero_of_the_shifts": "The blank only adds HfO₂ to HfO₂, which should shift nothing, yet its vacuum step lies 0.26 ± 0.05 V from that of the stack with no layer, for an unknown cause. So the zero of these shifts is unsure by about that much, and those from the blank were mostly more negative than the measured ones. This layer's mean shift is negative from the blank and positive from the stack with no layer, so the calculation doesn't show which way it moves a threshold.", "threshold_shift_of_all_cells_V": {"mean": -0.224, "standard_error": 0.069, "cells": 126, "mean_from_the_stack_with_no_layer": 0.037}, "r2SCAN": {"vacuum_step_hafnia_less_silica_eV": -0.333, "slab_gap_eV": 3.737, "highest_filled_state_shares": {"O": 0.94, "Si": 0.0, "Hf": 0.06, "Zr": 0.0, "Pm": 0.0}, "lowest_empty_state_shares": {"O": 0.34, "Si": 0.01, "Hf": 0.07, "Zr": 0.57, "Pm": 0.01}, "threshold_shift_V": -0.957, "largest_force_left_eV_per_angstrom": 0.098, "dopants": {"Pm": {"effective_coordination_number": 4.93, "oxygen_bond_angstrom": 2.329, "share_of_its_oxygens_on_Si": 0.33, "share_of_its_oxygens_on_Hf": 0.58}, "Zr": {"effective_coordination_number": 5.17, "oxygen_bond_angstrom": 2.07, "share_of_its_oxygens_on_Si": 0.27, "share_of_its_oxygens_on_Hf": 0.58}}, "Si_O_Si_bridges": 42, "oxygens_on_one_Si": 11, "O_O_bonds": 0}, "structure_from_the_learned_potentials": {"cell_angstrom": [10.5, 10.5, 29.0], "elements": "O O O Si O Si Si Si Si O O O Si O O Si O O Si O Si O O Si O Si O Si O Si O O O O O Si O O Si O Si O O O O O O Si O O O O O O O Si O Si Si Si Si O Si O O O O O Si O O O O Hf O Hf Hf O O O O O O O O O Hf Hf O O O Hf O Hf O O O O Hf O Hf O O O Hf O Hf Hf O O O O Hf Hf Hf O Hf Hf O Hf O O O Hf Hf Hf O O O Hf O Hf O O O O O O O O Hf O O O O Zr O Zr O Zr Pm O Zr Pm O Zr O O O O O O O O O Zr O", "tags": "10100111100101111100001100001000111111010101001000010001111010110101010022122122122221112121112222212211211121221221111211112212122111212111122211111111111111111111111", "positions_angstrom": [[3.02, 5.522, 9.81], [8.64, 5.703, 7.386], [2.016, 9.745, 9.045], [5.654, 4.928, 6.576], [6.681, 10.021, 8.685], [5.342, 0.378, 8.493], [3.905, 2.678, 15.118], [4.097, 6.462, 10.564], [1.734, 4.898, 9.097], [6.353, 4.644, 8.022], [8.553, 8.902, 7.267], [6.825, 5.275, 12.276], [1.719, 0.686, 8.367], [8.782, 0.935, 12.428], [7.016, 10.209, 14.153], [8.694, 1.094, 10.858], [4.686, 9.441, 13.226], [9.805, 2.038, 10.245], [2.967, 1.622, 5.797], [2.766, 3.223, 5.486], [8.082, 9.222, 8.765], [2.188, 3.916, 7.855], [7.957, 7.89, 9.682], [0.792, 2.541, 10.587], [8.873, 7.211, 5.238], [7.969, 4.474, 8.232], [9.904, 9.843, 5.226], [2.728, 4.519, 6.44], [1.968, 8.088, 13.243], [0.227, 0.651, 5.767], [0.451, 7.987, 6.608], [4.494, 1.259, 5.304], [9.065, 7.956, 12.188], [7.317, 1.644, 10.282], [7.947, 4.581, 9.861], [3.259, 8.738, 8.765], [1.713, 1.693, 9.602], [5.601, 6.025, 10.122], [8.563, 2.838, 5.844], [10.301, 2.789, 14.3], [8.208, 5.837, 5.815], [4.835, 1.059, 9.878], [2.876, 1.287, 7.392], [2.383, 2.313, 14.475], [8.455, 3.114, 7.458], [5.592, 3.574, 5.71], [4.737, 3.547, 14.036], [9.53, 8.482, 6.054], [0.432, 0.506, 7.383], [6.58, 5.996, 5.767], [1.726, 0.815, 5.105], [3.844, 8.008, 10.084], [4.114, 5.325, 6.701], [0.811, 6.047, 8.394], [7.326, 1.817, 5.429], [6.022, 10.174, 12.83], [5.619, 3.487, 10.833], [1.242, 3.064, 13.523], [8.17, 8.629, 11.127], [1.43, 6.865, 7.142], [5.825, 1.894, 10.863], [1.761, 5.754, 5.991], [6.559, 4.856, 10.744], [0.87, 4.096, 10.191], [8.563, 4.352, 5.159], [3.969, 6.217, 12.156], [5.712, 1.647, 7.543], [4.354, 9.684, 8.027], [5.797, 2.002, 5.972], [8.87, 10.015, 10.129], [2.737, 7.598, 7.772], [9.898, 2.016, 5.463], [8.19, 3.011, 22.081], [9.664, 10.01, 23.466], [1.61, 8.154, 20.112], [9.666, 3.01, 23.466], [1.826, 8.26, 22.363], [9.317, 7.915, 16.71], [0.46, 4.758, 23.834], [2.94, 6.51, 22.078], [6.236, 0.197, 18.023], [5.661, 6.512, 21.884], [8.519, 1.262, 23.894], [3.267, 4.76, 23.892], [8.188, 6.513, 22.082], [1.378, 3.119, 18.019], [5.374, 3.001, 19.806], [2.532, 8.228, 18.13], [0.459, 8.261, 23.837], [3.717, 6.564, 17.553], [5.66, 10.01, 21.885], [5.349, 10.178, 19.803], [1.078, 4.724, 20.209], [0.241, 6.6, 19.88], [0.413, 3.01, 21.878], [5.708, 1.26, 23.841], [2.942, 3.01, 22.078], [8.519, 8.262, 23.895], [4.414, 3.009, 23.468], [1.478, 1.202, 20.277], [7.077, 1.262, 22.37], [3.266, 1.261, 23.891], [10.348, 1.161, 16.233], [1.213, 9.896, 18.196], [7.078, 4.761, 22.368], [6.586, 2.975, 18.101], [7.932, 8.034, 18.442], [0.063, 10.049, 19.84], [0.41, 10.009, 21.879], [9.168, 6.12, 18.639], [0.411, 6.511, 21.879], [8.52, 4.763, 23.894], [10.358, 6.197, 16.61], [7.075, 8.262, 22.371], [1.829, 4.759, 22.363], [1.587, 8.415, 16.189], [2.822, 4.682, 17.76], [6.003, 10.42, 16.081], [9.072, 4.679, 16.424], [4.41, 10.01, 23.469], [8.963, 10.0, 18.136], [6.904, 1.297, 20.219], [6.688, 6.359, 17.766], [7.684, 4.679, 18.299], [1.828, 1.261, 22.362], [9.664, 6.511, 23.466], [1.291, 4.8, 16.068], [5.708, 4.76, 23.838], [7.039, 4.534, 20.162], [4.411, 6.509, 23.468], [5.663, 3.01, 21.884], [7.955, 1.35, 18.46], [6.872, 8.592, 16.541], [4.07, 8.985, 18.975], [3.266, 8.26, 23.89], [6.833, 8.6, 19.976], [0.459, 1.261, 23.834], [4.32, 1.361, 19.837], [9.271, 3.082, 18.315], [9.484, 1.238, 19.903], [0.396, 2.779, 19.789], [2.938, 10.011, 22.079], [8.188, 10.011, 22.082], [5.707, 8.26, 23.843], [1.612, 4.575, 13.19], [5.262, 7.184, 16.349], [6.411, 6.414, 14.815], [8.94, 1.002, 14.497], [6.819, 9.314, 11.676], [1.901, 6.382, 14.06], [8.365, 7.725, 14.354], [3.783, 3.566, 16.456], [0.01, 3.17, 16.505], [2.828, 9.762, 14.387], [4.536, 1.201, 15.38], [10.437, 9.635, 16.613], [9.76, 9.742, 14.635], [7.724, 1.221, 16.115], [1.186, 2.223, 12.118], [5.75, 1.208, 12.324], [4.381, 9.025, 16.095], [1.281, 6.447, 18.129], [3.813, 6.339, 14.873], [10.419, 6.611, 14.661], [3.949, 4.229, 19.27], [5.19, 5.405, 13.556], [9.522, 8.266, 19.875]]}, "structure_after_r2SCAN": {"cell_angstrom": [10.5, 10.5, 29.0], "elements": "O O O Si O Si Si Si Si O O O Si O O Si O O Si O Si O O Si O Si O Si O Si O O O O O Si O O Si O Si O O O O O O Si O O O O O O O Si O Si Si Si Si O Si O O O O O Si O O O O Hf O Hf Hf O O O O O O O O O Hf Hf O O O Hf O Hf O O O O Hf O Hf O O O Hf O Hf Hf O O O O Hf Hf Hf O Hf Hf O Hf O O O Hf Hf Hf O O O Hf O Hf O O O O O O O O Hf O O O O Zr O Zr O Zr Pm O Zr Pm O Zr O O O O O O O O O Zr O", "tags": "10100111100101111100001100001000111111010101001000010001111010110101010022122122122221112121112222212211211121221221111211112212122111212111122211111111111111111111111", "positions_angstrom": [[3.023, 5.512, 9.82], [8.64, 5.703, 7.386], [2.009, 9.741, 9.036], [5.654, 4.928, 6.576], [6.681, 10.021, 8.685], [5.344, 0.383, 8.508], [3.969, 2.659, 15.107], [4.107, 6.455, 10.57], [1.736, 4.899, 9.101], [6.353, 4.644, 8.022], [8.553, 8.902, 7.267], [6.833, 5.271, 12.259], [1.719, 0.686, 8.367], [8.829, 0.914, 12.451], [7.033, 10.146, 14.153], [8.719, 1.081, 10.881], [4.656, 9.489, 13.149], [9.828, 2.013, 10.245], [2.967, 1.622, 5.797], [2.766, 3.223, 5.486], [8.082, 9.222, 8.765], [2.188, 3.916, 7.855], [7.964, 7.896, 9.697], [0.804, 2.539, 10.591], [8.873, 7.211, 5.238], [7.969, 4.474, 8.232], [9.904, 9.843, 5.226], [2.728, 4.519, 6.44], [2.006, 8.088, 13.37], [0.227, 0.651, 5.767], [0.451, 7.987, 6.608], [4.494, 1.259, 5.304], [8.978, 7.988, 12.279], [7.348, 1.644, 10.3], [7.953, 4.589, 9.854], [3.256, 8.735, 8.775], [1.727, 1.689, 9.605], [5.606, 6.026, 10.098], [8.563, 2.838, 5.844], [10.38, 2.748, 14.356], [8.208, 5.837, 5.815], [4.861, 1.058, 9.899], [2.876, 1.287, 7.392], [2.47, 2.266, 14.433], [8.455, 3.114, 7.458], [5.592, 3.574, 5.71], [4.824, 3.556, 14.068], [9.53, 8.482, 6.054], [0.432, 0.506, 7.383], [6.58, 5.996, 5.767], [1.726, 0.815, 5.105], [3.83, 7.998, 10.091], [4.114, 5.325, 6.701], [0.811, 6.047, 8.394], [7.326, 1.817, 5.429], [6.03, 10.183, 12.832], [5.634, 3.482, 10.806], [1.295, 3.054, 13.548], [8.145, 8.635, 11.153], [1.43, 6.865, 7.142], [5.857, 1.895, 10.879], [1.761, 5.754, 5.991], [6.559, 4.857, 10.733], [0.863, 4.089, 10.175], [8.563, 4.352, 5.159], [4.015, 6.214, 12.161], [5.712, 1.647, 7.543], [4.351, 9.691, 8.045], [5.797, 2.002, 5.972], [8.879, 10.01, 10.138], [2.737, 7.598, 7.772], [9.898, 2.016, 5.463], [8.171, 2.945, 22.163], [9.645, 9.944, 23.548], [1.647, 8.069, 20.201], [9.647, 2.944, 23.548], [1.808, 8.194, 22.444], [9.382, 7.889, 16.785], [0.441, 4.692, 23.915], [2.921, 6.444, 22.16], [6.262, 0.171, 18.071], [5.642, 6.446, 21.966], [8.5, 1.195, 23.976], [3.249, 4.694, 23.974], [8.169, 6.447, 22.164], [1.389, 3.114, 18.082], [5.373, 2.946, 19.88], [2.537, 8.175, 18.22], [0.44, 8.195, 23.918], [3.745, 6.547, 17.568], [5.641, 9.944, 21.967], [5.37, 10.139, 19.858], [1.097, 4.67, 20.298], [0.266, 6.54, 19.955], [0.394, 2.943, 21.96], [5.689, 1.194, 23.923], [2.923, 2.944, 22.159], [8.5, 8.196, 23.976], [4.395, 2.943, 23.55], [1.468, 1.152, 20.346], [7.058, 1.195, 22.452], [3.248, 1.195, 23.973], [10.412, 1.12, 16.286], [1.21, 9.825, 18.314], [7.06, 4.695, 22.45], [6.599, 2.929, 18.176], [7.965, 7.998, 18.498], [0.04, 10.016, 19.929], [0.392, 9.943, 21.961], [9.182, 6.053, 18.716], [0.392, 6.445, 21.961], [8.501, 4.697, 23.975], [10.337, 6.123, 16.683], [7.056, 8.196, 22.453], [1.81, 4.692, 22.444], [1.7, 8.487, 16.251], [2.86, 4.656, 17.769], [6.078, 10.415, 16.118], [9.071, 4.612, 16.476], [4.392, 9.944, 23.551], [8.989, 9.983, 18.202], [6.905, 1.242, 20.292], [6.724, 6.327, 17.786], [7.682, 4.637, 18.378], [1.809, 1.194, 22.444], [9.645, 6.445, 23.547], [1.296, 4.781, 16.114], [5.69, 4.693, 23.92], [7.042, 4.49, 20.233], [4.393, 6.443, 23.55], [5.644, 2.943, 21.966], [7.97, 1.319, 18.551], [6.954, 8.586, 16.581], [4.118, 8.97, 18.934], [3.247, 8.194, 23.972], [6.853, 8.56, 20.013], [0.44, 1.195, 23.915], [4.327, 1.309, 19.914], [9.289, 3.042, 18.395], [9.48, 1.205, 19.995], [0.413, 2.738, 19.862], [2.92, 9.944, 22.16], [8.169, 9.945, 22.163], [5.688, 8.194, 23.925], [1.654, 4.581, 13.267], [5.316, 7.18, 16.372], [6.468, 6.507, 14.788], [8.986, 0.987, 14.522], [6.79, 9.362, 11.626], [1.916, 6.393, 14.165], [8.43, 7.776, 14.462], [3.784, 3.519, 16.459], [0.029, 3.123, 16.578], [2.952, 9.744, 14.484], [4.594, 1.179, 15.382], [10.488, 9.619, 16.691], [9.761, 9.718, 14.714], [7.773, 1.215, 16.125], [1.205, 2.255, 12.121], [5.805, 1.238, 12.354], [4.5, 9.018, 16.012], [1.29, 6.39, 18.18], [3.867, 6.304, 14.918], [10.412, 6.615, 14.748], [3.971, 4.178, 19.28], [5.241, 5.433, 13.571], [9.548, 8.208, 19.922]]}, "notes_on_the_results": {"known_limit": "Where our DFT code holds a lanthanide's 4f shell in the core, it uses pslibrary's PAW files with an added f projector. That projector was set by agreement with VASP, so a repeat in VASP isn't wholly independent. "}, "run_times": ["melt and quench of 2 cells with the learned potential PET-MAD, 64 runs (167 atoms): 2,367 to 5,759 s each on 4 vCPUs (AMD EPYC, Intel Xeon).", "r²SCAN relaxation in our DFT code, 127 runs (167 atoms): 127 to 958 s each on 16 vCPUs (AMD EPYC, Intel Xeon).", "HSE06 single point in our DFT code, 4 runs (167 atoms): 510 to 1,216 s each on 16 vCPUs (AMD EPYC, Intel Xeon)."]}